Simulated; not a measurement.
{"formula": "TiVAl", "space_group": "C2/m", "property": "magnetic ground state among collinear orders", "method": {"name": "r²SCAN", "program": "dft", "known_error": "On metals of V to Ni other than oxides and halides in our tests, it told rightly whether a magnet has a net moment or is an antiferromagnet in 82 of 96, made strong magnets' net moments 14% too large on average, and gave moments to 13 of 22 that have no magnetic order. Its competing phases and elements may have used any of our builds. Put on one zero, their energies agreed within 0.13 meV per atom in nine of ten, but about one magnetic run in fifty ended in another state."}, "notes": ["The moments are spins alone, and a site's is that within a sphere whose radius is about 0.4 of its atom's shortest bond.", "Plain r²SCAN's moments in the antiferromagnetic metals that we tested were about right where the measured ones are large, but 1 to 2 μB too high where those are about 2 μB or less. Plain r²SCAN also gives moments, small or large, to many metals that have no magnetic order.", "r²SCAN's large moments on V made several metals' volumes over 5% too large in our tests."], "caution": "Some of these results are doubtful; see the notes after them.", "structure": {"cell": {"a": 9.221, "b": 4.489, "c": 5.538, "beta": 124.79}, "sites": [["Ti", "4i", 0.0153, 0, 0.2633], ["V", "4i", 0.3426, 0, 0.7669], ["Al", "4i", 0.3304, 0, 0.2538]], "relaxed_in": "r²SCAN", "starting_structure": "a calculated one from the Alexandria database"}, "values": {"magnetic_order": "antiferromagnetic", "kind_of_order_is_decided_in_this_method": true, "net_moment_μB_per_formula_unit": 0.0, "site_moments_μB": {"Ti": [0.62, -0.62], "V": [1.85, -1.85]}, "list_of_orders": [{"order": "the ground state's order (spins opposed in all of the V–V pairs at 2.56 Å, all at 3.31 Å and none at 4.43 Å)", "energy_meV_per_magnetic_atom": -226}, {"order": "spins opposed in all of the V–V pairs at 2.56 Å, all at 3.31 Å and all at 4.43 Å", "energy_meV_per_magnetic_atom": -95}, {"order": "spins opposed in all of the V–V pairs at 2.56 Å, none at 3.31 Å and none at 4.43 Å (1.5 μB on V)", "energy_meV_per_magnetic_atom": -77}, {"order": "spins opposed in none of the V–V pairs at 2.56 Å, all at 3.31 Å and none at 4.43 Å", "energy_meV_per_magnetic_atom": -34}, {"order": "parallel spins (1.4 μB on V)", "energy_meV_per_magnetic_atom": 0}]}, "ground_state": {"method": "r²SCAN", "program": "dft", "energy_above_hull_meV_per_atom": 44}, "notes_on_the_results": {"notes": ["By their coarse meshes of k-points, the list's energies can be several meV off.", "The crystal's relaxation began in space group P-1 with 6 atoms in the primitive cell, and ended within 0.03 Å of the higher symmetry of space group C2/m.", "Spins are opposed in all of the V–V pairs at 2.56 Å and in all at 3.31 Å. Only some starts reach its moments, and DFT often gives such a metal moments that the real one lacks, so this one's may not be real.", "This is the lowest state found from 26 collinear starts. The list's distances and energies, per V, are from rougher runs with fewer k-points, on one structure close to the final one. With the two compared states relaxed and with the full k-points, this state lies 215 meV per V below parallel spins. The list leaves out further states, from −33 up.", "Parallel spins gain 8.9 meV per V over the state without moments, to which they first led, when they are relaxed from the opposed order's symmetrised structure and larger moments. That shifts atoms by up to 0.18 Å, and the gain includes any tilts or other moves that come with it. The comparison of the orders is with that state."]}}